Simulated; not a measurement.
{"formula": "GdPtSn", "space_group": "Pnma", "property": "altermagnetism and spin splitting", "method": {"name": "r²SCAN", "program": "dft", "known_error": "Its classing of a given order agreed with a second analysis for all 137 antiferromagnets in our tests, so it is as sure as the calculated order and structure."}, "notes": ["These values belong to the calculated collinear order, which may well not be the real one, and another order would have others.", "The values leave out spin–orbit coupling.", "The remaining notes are on the crystal's structure and ground state.", "r²SCAN can choose the wrong magnetic order in a metal."], "caution": "The crystal's structure or ground state is in some doubt; see the notes after the results.", "values": {"is_altermagnet": false, "largest_spin_moment_within_a_sphere_μB": 7.08, "best_other_order_less_best_altermagnet_meV_per_magnetic_atom": -4.1}, "structure": {"cell": {"a": 7.29, "b": 4.566, "c": 8.013}, "sites": [["Gd", "4c", 0.0117, 0.25, 0.1952], ["Pt", "4c", 0.2855, 0.25, 0.9091], ["Sn", "4c", 0.1766, 0.25, 0.5843]], "relaxed_in": "r²SCAN", "starting_structure": "a calculated one from the Open Quantum Materials Database"}, "ground_state": {"method": "r²SCAN", "program": "dft", "energy_above_hull_meV_per_atom": 14, "magnetic_order": "antiferromagnetic", "kind_of_order_is_decided_in_this_method": false}, "notes_on_the_results": {"notes": ["In the calculated order, spins are parallel out to 3.75 Å, and opposed in half of the Gd–Gd pairs at 3.88 Å and in all at 4.57 Å. The real crystal's pattern can be another.", "It isn't an altermagnet, since a translation takes one spin's atoms to the other's, which makes the two spins' bands the same at every k-point. Of the orders that were searched, the best altermagnet lies 4.1 meV per Gd higher.", "The remaining notes are on the crystal's structure and ground state.", "The crystal lies 14 meV per atom above another structure of this formula, one from the Materials Project in space group P-62m.", "The magnetic order is undecided, since the lowest states are too close to rank with confidence."]}}